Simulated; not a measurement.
{"formula": "Rb4RuO5", "space_group": "C2", "property": "Bader charges", "method": {"name": "r²SCAN, with Bader's analysis of the density", "program": "our DFT code", "known_error": "In our tests on over 100 crystals, our DFT code's and VASP's mean charges of an element differed by 0.01 e in the median, and by about 0.3 e at most, in perchlorates, where our DFT code's match a calculation with all the electrons."}, "notes": ["Sites are numbered by element in the order of the structure's list, and are given only where an element's atoms differ by 0.05 e or more.", "A Bader charge is not an oxidation state: in a salt it's usually smaller, and in an alloy it also counts how the atoms share the space.", "Our own script averages the atoms' charges, and gives any maximum of the density on a bond between two like atoms of a non-metal or metalloid to those atoms.", "The remaining notes are on the crystal's structure and ground state.", "r²SCAN can choose the wrong magnetic order, or give one to a crystal that really has none."], "caution": "The crystal's structure or ground state is in some doubt; see the notes after the results.", "values": {"mean_charges_e": {"Rb": 0.84, "Ru": 2.13, "O": -1.1}, "charges_of_unlike_sites_e": {"O1": -1.02, "O2": -1.18, "O3": -1.05}, "mean_basin_volumes_Å3": {"Rb": 26.7, "Ru": 11.2, "O": 17.1}}, "structure": {"cell": {"a": 11.452, "b": 5.923, "c": 7.807, "beta": 129.66}, "sites": [["Rb", "4c", 0.1187, 0, 0.8322], ["Rb", "4c", 0.1961, 0.5454, 0.6013], ["Ru", "2a", 0, 0.4959, 0], ["O", "2a", 0, 0.1933, 0], ["O", "4c", 0.0711, 0.4989, 0.8285], ["O", "4c", 0.173, 0.6367, 0.228]], "relaxed_in": "r²SCAN", "starting_structure": "a calculated one from the Alexandria database"}, "ground_state": {"method": "r²SCAN", "program": "our DFT code", "energy_above_hull_meV_per_atom": 21, "magnetic_order": "antiferromagnetic"}, "notes_on_the_results": {"notes": ["The remaining notes are on the crystal's structure and ground state.", "The crystal's relaxation began in space group I4 with 10 atoms in the primitive cell, and didn't keep that symmetry.", "The crystal lies 21 meV per atom above another structure of this formula, one built by analogy with a form of Rb₄WO₅, in space group P-1.", "Without a U, the gap in r²SCAN of a compound with moments on an open d shell can be several times too narrow.", "The ground state leaves out spin–orbit coupling, which is strong on Ru, and can change or remove the moments, and with them the order and any gap."]}, "run_times": {"this_property": ["Our DFT code, r²SCAN single point with Bader charges (20 atoms, 108 k-points, spin-polarised): 66 s on 16 vCPUs (AMD EPYC)."]}}